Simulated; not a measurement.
{"formula": "Li3MoCl6", "space_group": "P-31c", "property": "band gap", "method": {"name": "HSE06, without phonons or spin–orbit coupling", "program": "dft", "known_error": "In our one test on a magnet of a 4d or 5d metal HSE06's gap was about 2 eV wider than the measured one, and in 44 magnetic insulators of 3d metals it missed by 0.7 eV on average."}, "notes": ["The least direct gap is taken within one spin.", "HSE06's band edges were sought on its k-mesh, at points where the ground state's bands lie at or near their edges, and where its own levels pointed to a narrower gap. So a place that symmetry doesn't fix is usually taken from those bands, and is only rough.", "Excitations within a partly filled d shell can absorb light far below this gap.", "An atomic sphere holds only a third to three quarters of a 4d or 5d ion's spin.", "Coordinates of k are in the reciprocal axes of the conventional cell.", "The remaining notes are on the crystal's structure and ground state.", "The gap in r²SCAN+U may be too narrow, but a U on Mo or W can also open a gap in a crystal that is really a metal.", "r²SCAN+U can choose the wrong magnetic order, or give one to a crystal that really has none."], "caution": "The crystal's structure or ground state is in some doubt; see the notes after the results.", "values": {"band_gap_eV": 3.67, "gap_type": "between opposite spins", "valence_top_at": "near k = (0.42, −0.2, 0.3)", "conduction_bottom_at": "M", "least_direct_gap_eV": 4.06, "least_direct_gap_at": "near k = (0.42, −0.2, 0.3)", "sizes_of_the_largest_moments_within_atomic_spheres_μB": {"Mo": 2.11}}, "structure": {"cell": {"a": 6.344, "c": 11.769}, "sites": [["Li", "2a", 0, 0, 0.25], ["Li", "4f", "1/3", "2/3", 0.5363], ["Mo", "2c", "1/3", "2/3", 0.25], ["Cl", "12i", 0.0259, 0.3465, 0.1257]], "relaxed_in": "r²SCAN+U (U = 2.7 eV on Mo)", "starting_structure": "a guess, made by putting other elements into another crystal's structure, and relaxing or resizing it with learned potentials"}, "ground_state": {"method": "r²SCAN+U", "program": "dft", "energy_above_hull_meV_per_atom": 10, "band_gap_eV": 3.87, "magnetic_order": "ferromagnetic", "kind_of_order_is_decided_in_this_method": false}, "notes_on_the_results": {"notes": ["The valence top is in the majority spin, and the conduction bottom in the other.", "The remaining notes are on the crystal's structure and ground state.", "The magnetic order is undecided, since the lowest states are too close to rank with confidence."]}, "run_times": {"this_property": ["HSE06 single point with band energies (20 atoms, 18 k-points, bands at 5 k-points, spin-polarised): 52 s on 16 vCPUs (Intel Xeon).", "PBEsol+U single point (20 atoms, 12 k-points, spin-polarised): 11 s on 4 vCPUs (Intel Xeon).", "HSE06 single point (20 atoms, 18 k-points, spin-polarised): 28 s on 16 vCPUs (Intel Xeon).", "Together these used 22 vCPU-minutes."]}}